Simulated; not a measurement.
{"formula": "MgAu2(SO4)4", "space_group": "Fdd2", "property": "effective masses", "method": {"name": "r²SCAN without spin–orbit coupling or phonons, as the bare bands' conductivity masses, averaged over each edge's carriers at 300 K", "program": "The DFT code and BoltzTraP2 26.3.1"}, "notes": ["A carrier's mass is the harmonic mean over directions.", "The distance to the next band is the least at one k-point, among the states within 0.1 eV of the edge.", "A density-of-states mass gives the effective density of states at 300 K, and can lie under the conductivity mass where a band isn't parabolic.", "Spin–orbit coupling on its heavy atoms can change the masses markedly.", "Values are capped at 50 mₑ. A heavier mass is only rough, and the interpolation's noise can make it far too light.", "Coordinates of k are in the reciprocal axes of the conventional cell.", "The remaining notes are on the crystal's structure and ground state.", "In our tests on compounds of Rh, Ir, Pd, Pt or Au with oxygen or a halogen, the gap in r²SCAN was typically 30 to 50% narrower than HSE06's, which may itself be too wide."], "caution": "Some of these results are doubtful; see the notes after them.", "values": {"electron_mass_mₑ": 12, "electron_masses_by_direction_mₑ": {"along a": 5.5, "along c": 16, "along b": "over 50"}, "electron_density_of_states_mass_mₑ": 17, "effective_density_of_conduction_states_at_300_K_per_cm3": 1.8e+21, "conduction_bottom_at": "near k = (0, 0, 0.57)", "distance_to_the_next_conduction_band_eV": 0.0, "hole_mass_mₑ": 12, "hole_masses_by_direction_mₑ": {"along a": 8.2, "along c": 13, "along b": 25}, "hole_density_of_states_mass_mₑ": 7.8, "effective_density_of_valence_states_at_300_K_per_cm3": 5.5e+20, "valence_top_at": "Γ", "distance_to_the_next_valence_band_eV": 0.0}, "structure": {"cell": {"a": 14.515, "b": 16.761, "c": 10.364}, "sites": [["Mg", "8a", 0, 0, 0.0002], ["Au", "16b", 0.0946, 0.1222, 0.5499], ["S", "16b", 0.0565, 0.1272, 0.2594], ["S", "16b", 0.1122, 0.3798, 0.0949], ["O", "16b", 0.0283, 0.3257, 0.0711], ["O", "16b", 0.0298, 0.3228, 0.7782], ["O", "16b", 0.0492, 0.074, 0.1505], ["O", "16b", 0.0626, 0.0756, 0.8713], ["O", "16b", 0.0665, 0.0732, 0.3767], ["O", "16b", 0.0939, 0.4414, 0.1867], ["O", "16b", 0.1215, 0.1741, 0.7176], ["O", "16b", 0.1191, 0.434, 0.5034]], "relaxed_in": "r²SCAN", "starting_structure": "a calculated one from the Materials Project"}, "ground_state": {"method": "r²SCAN", "program": "dft", "energy_above_hull_meV_per_atom": 0, "magnetic_order": "none"}, "notes_on_the_results": {"notes": ["Electrons, whose edge lies at a point near k = (0, 0, 0.57): 5.51 mₑ along a, 16.5 along c and 270 along b, with a harmonic mean of 12.2. Their density-of-states mass, with all bands and valleys, is 17.2 mₑ. At the edge's own wavevector, the next band lies 0.03 eV higher. Among the states within 0.1 eV of the edge, that vertical distance falls to zero."], "on_the_method": {"known_error": "We have no test on bands as narrow as its electrons' and holes', whose masses depend strongly on the functional, and whose real carriers often hop as small polarons."}}, "run_times": {"this_property": ["r²SCAN single point with band energies, 5 runs (46 atoms, 16 k-points): from 33 s (bands at 24 k-points) to 3.1 min (bands at 320 k-points) on 16 vCPUs (AMD EPYC), summing to 9.5 min.", "r²SCAN single point with band energies (46 atoms, 16 k-points, bands at 1 k-point): 38 s on 4 vCPUs (AMD EPYC).", "BoltzTraP2, band interpolation and Boltzmann transport (46 atoms, 12 bands, 209 irreducible k-points): 7 s on 4 vCPUs (AMD EPYC).", "Together these used 2.6 vCPU-hours."]}}